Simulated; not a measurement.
{"formula": "RbAu", "space_group": "Pm-3m", "property": "dielectric response", "method": {"name": "r²SCAN perturbation theory, at 0 K", "program": "dft", "known_error": "In our tests against measurements, in r²SCAN, electronic permittivities over 5, in transition metals' compounds, were typically 16% too high (12 crystals), and static ones under 20 in those compounds were 13% off (10, mostly measured at room temperature)."}, "notes": ["In our tests on crystals that have gaps under 1.5 eV and no Pb or Bi, the electronic permittivity was up to 40% off.", "The indices and the reflectance, at normal incidence, hold well below the gap and above the vibrations, and the polarisability is by Clausius and Mossotti's relation.", "The listed frequencies are harmonic, at Γ and transverse, with each degenerate set given once. Stability away from Γ wasn't calculated.", "The values leave out spin–orbit coupling.", "The remaining notes are on the crystal's structure and ground state.", "A real form can lie above another if it is made at high pressure or temperature. DFT can also misrank two forms, as r²SCAN puts rutile above anatase, and hcp Co above bcc.", "In an intermetallic compound, boride, carbide or silicide of a transition metal, the gap in r²SCAN can be too wide as well as too narrow."], "caution": "Some of these results are doubtful; see the notes after them.", "structure": {"cell": {"a": 4.098}, "sites": [["Rb", "1a", 0, 0, 0], ["Au", "1b", 0.5, 0.5, 0.5]], "relaxed_in": "r²SCAN", "starting_structure": "a measured one from the Crystallography Open Database"}, "values": {"static_permittivity": 8.48, "electronic_permittivity": 5.39, "ionic_permittivity": 3.09, "refractive_index": 2.32, "principal_refractive_indices": [2.323, 2.323, 2.323], "birefringence": 0.0, "reflectance_below_the_gap": 0.158, "electronic_polarisability_Å3_per_formula_unit": 9.76, "static_permittivity_tensor": [[8.48, 0, 0], [0, 8.48, 0], [0, 0, 8.48]], "electronic_permittivity_tensor": [[5.39, 0, 0], [0, 5.39, 0], [0, 0, 5.39]], "born_charges_e": [{"site": "Rb", "mean": 1.15}, {"site": "Au", "mean": -1.15}], "infrared_active_frequencies_cm-1": [71], "permittivity_that_each_adds": [3.09], "other_optical_frequencies_cm-1": [], "highest_polar_longitudinal_frequency_cm-1": 90}, "ground_state": {"method": "r²SCAN", "program": "dft", "energy_above_hull_meV_per_atom": 24, "magnetic_order": "none"}, "notes_on_the_results": {"notes": ["The k-mesh may be coarse for the vibrations. It wasn't refined further, since a small error in their forces would change the static permittivity by under 4%.", "The ions' part of the static permittivity comes from the vibration at 71 cm⁻¹, whose kinetic energy is 70% Rb and 30% Au.", "The structure's symmetry forbids piezoelectricity.", "The remaining notes are on the crystal's structure and ground state.", "The crystal lies 24 meV per atom above another structure of this formula, one from Alexandria in space group Cmcm."]}, "run_times": {"this_property": ["r²SCAN DFPT Γ-point phonons, permittivity and Born charges with their ground state (2 atoms, 256 k-points, 9×9×9 k-mesh for the density and further k-points of its own for the field's response): 19 s on 4 vCPUs (AMD EPYC)."]}}